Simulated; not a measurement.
{"formula": "RuRhPt2", "space_group": "P4mm", "property": "relaxed structure and formation energy", "method": {"name": "r²SCAN", "program": "dft", "known_error": "On alloys and other crystals with few anions or none in our tests, it missed measured formation enthalpies by 0.05 eV per atom and volumes by 1.5% on average. Its competing phases and elements may have used any of our builds. Put on one zero, their energies agreed within 0.13 meV per atom in nine of ten, but about one magnetic run in fifty ended in another state."}, "notes": ["A learned potential took the relaxation's first steps, and DFT finished it. No distortion of lower symmetry was looked for, except any that an order of spins or orbitals brings, so the crystal may be unstable against one.", "The values with spin–orbit coupling rest on a further run, with no atom moved. All the others leave it out.", "The hull is built from a list of measured and predicted phases of these elements, in the same method. Most of those were relaxed by a learned potential and then loosely by DFT, which in a few left the potential's cell as it was.", "In our tests the cohesive energies of 22 transition metals missed by 0.4 eV per atom on average, and a compound carries its elements' errors in proportion.", "The states at the Fermi level are averaged over about 0.1 eV.", "A label such as Pt1 counts that element's sites, in the structure's order.", "The formation energy is relative to hcp Ru, fcc Rh and fcc Pt.", "Our list of phases has no other structure of this formula, so none was compared."], "structure": {"cell": {"a": 2.716, "c": 7.829}, "sites": [["Ru", "1a", 0, 0, 0], ["Rh", "1b", 0.5, 0.5, 0.2274], ["Pt", "1a", 0, 0, 0.4847], ["Pt", "1b", 0.5, 0.5, 0.7527]], "relaxed_in": "r²SCAN", "before_relaxation": {"source": "a calculated one from the Alexandria database", "space_group": "P4mm", "cell": {"a": 2.741, "c": 7.898}, "sites": [["Ru", "1a", 0, 0, 0], ["Rh", "1b", 0.5, 0.5, 0.2275], ["Pt", "1a", 0, 0, 0.4857], ["Pt", "1b", 0.5, 0.5, 0.7525]]}}, "values": {"formation_energy_eV_per_atom": -0.042, "energy_above_hull_meV_per_atom": 0, "cohesive_energy_eV_per_atom": 5.82, "band_gap_eV": 0.0, "states_at_fermi_level_per_eV_per_atom": 0.85, "unenhanced_sommerfeld_coefficient_mJ_per_K2_per_mol_of_atoms": 2.0, "density_g_per_cm3": 17.09, "volume_Å3_per_atom": 14.44, "magnetic_order": "none", "formation_energy_with_spin_orbit_eV_per_atom": -0.037, "band_gap_with_spin_orbit_eV": 0.0, "states_at_fermi_level_with_spin_orbit_per_eV_per_atom": 0.86, "dimensions_of_bonding": 3, "is_polar": true, "nearest_neighbours_Å": {"Ru–Rh": 2.62, "Pt–Pt": 2.72}, "neighbours": {"Ru": "4 Rh at 2.62 Å, 4 Ru at 2.72 Å and 4 Pt at 2.73 Å [cuboctahedron]", "Rh": "4 Ru at 2.62 Å, 4 Rh at 2.72 Å and 4 Pt at 2.78 Å [cuboctahedron]", "Pt1": "8 Pt (4 at 2.72 and 4 at 2.84 Å) and 4 Rh at 2.78 Å [cuboctahedron]", "Pt2": "8 Pt (4 at 2.72 and 4 at 2.84 Å) and 4 Ru at 2.73 Å [cuboctahedron]"}, "lowest_mixture_of_other_formulas": [{"formula": "Ru3Rh5Pt4", "space_group": "Pmm2", "share_of_atoms": 0.429, "formation_energy_eV_per_atom": -0.043, "structure_is_from": "our own calculations"}, {"formula": "RhPt3", "space_group": "I4/mmm", "share_of_atoms": 0.286, "formation_energy_eV_per_atom": -0.025, "structure_is_from": "the Materials Project"}, {"formula": "RuPt", "space_group": "P4/nmm", "share_of_atoms": 0.286, "formation_energy_eV_per_atom": -0.037, "structure_is_from": "Alexandria"}], "energy_above_that_mixture_meV_per_atom": -6}, "notes_on_the_results": {"notes": ["No lower state came from starting with parallel or opposed spins."]}, "run_times": {"relaxation_and_ground_state": ["The learned potential PET-MAD, first guess at the structure, which DFT may not use (4 atoms): 13 s on 4 vCPUs (AMD EPYC).", "r²SCAN single point, 18 runs: from 7 s (4 atoms, 648 k-points, light settings) to 33 s (8 atoms, 400 k-points, spin-polarised, light settings) on 4 vCPUs (AMD EPYC), summing to 4.1 min.", "r²SCAN relaxation (4 atoms, 726 k-points, 4 steps): 13 s on 4 vCPUs (AMD EPYC).", "r²SCAN relaxation (4 atoms, 3,468 k-points, 5 steps): 17 s on 16 vCPUs (AMD EPYC).", "r²SCAN single point with band energies (4 atoms, 726 k-points, bands at 333 k-points): 20 s on 4 vCPUs (AMD EPYC).", "r²SCAN single point with density of states (4 atoms, 2,250 k-points): 22 s on 4 vCPUs (AMD EPYC).", "r²SCAN+SOC single point with density of states (4 atoms, 2,250 k-points): 19 s on 16 vCPUs (AMD EPYC).", "Together these used 31 vCPU-minutes."]}}